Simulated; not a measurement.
{"formula": "Ba2OBr2", "space_group": "Ibam", "property": "phonon spectrum", "method": {"name": "harmonic phonons by finite displacements in r²SCAN+rVV10", "program": "The DFT code for the forces and phonopy 4.13 for the interpolation, with our own scripts for the force constants and sums", "known_error": "In our tests of r²SCAN on insulators without moments, the highest optical frequency at Γ, without any longitudinal shift, was typically 1.3% from the measured one (91 crystals) and the entropy at 298 K 1.2% (62), with nine in ten within about 6 and 4%, but one soft polar mode was 30% too low."}, "notes": ["The force constants are from frozen waves at 5 distinct wavevectors, on a superlattice that is at least 13 Å across.", "The LO–TO splitting is from Born charges and ε∞ found by perturbation theory with r²SCAN.", "The sums over the modes are given whether or not the crystal survives to each temperature, and leave out anharmonicity and thermal expansion.", "An instability between the calculated wavevectors could be missed, as could a weak one to a uniform strain.", "The Debye temperature is that of a Debye spectrum with the same mean frequency, and can lie far from the usual one, which rests on the sound waves.", "The dispersion's lines are in the reciprocal axes of the conventional cell, and run from Γ up to the wave that doubles the primitive cell. A point with * is interpolated, which is least sure for the lowest branches, and can make a real mode imaginary. At ζ = 0 the longitudinal modes have their shift for that direction.", "Wavevectors q are in the reciprocal axes of the conventional cell. After ≡ comes the shortest equivalent one.", "The remaining notes are on the crystal's structure and ground state.", "The gap in r²SCAN+rVV10 is typically 20 to 30% too narrow, by our tests."], "structure": {"cell": {"a": 7.181, "b": 13.111, "c": 6.575}, "sites": [["Ba", "8j", 0.187, 0.099, 0], ["O", "4a", 0, 0, 0.25], ["Br", "8j", 0.1551, 0.3527, 0]], "relaxed_in": "r²SCAN+rVV10", "starting_structure": "a calculated one from the Materials Project"}, "values": {"has_imaginary_modes": false, "highest_frequency_cm-1": 422, "optical_frequencies_at_gamma_cm-1": [58, 63, 67, 73, 75, 77, 78, 82, 83, 86, 86, 86, 89, 93, 96, 107, 108, 109, 128, 134, 162, 251, 270, 297, 349, 352, 413], "frequencies_at_zone_boundary_cm-1": {"q = (0, 0, 1) ≡ (0, 1, 0)": [18, 21, 27, 57, 59, 62, 73, 74, 75, 77, 78, 87, 90, 91, 91, 92, 94, 98, 107, 107, 112, 124, 135, 167, 252, 270, 298, 365, 396, 422], "q = (1/2, 1/2, 0)": [30, 31, 34, 45, 47, 59, 63, 64, 78, 82, 83, 87, 87, 92, 92, 92, 99, 104, 105, 105, 112, 134, 140, 170, 251, 270, 297, 342, 398, 413], "q = (1/2, 0, 1/2)": [36, 36, 46, 46, 59, 59, 67, 67, 71, 71, 83, 83, 88, 88, 95, 95, 100, 100, 106, 106, 115, 115, 161, 161, 271, 271, 344, 344, 377, 377], "q = (0, 1/2, 1/2)": [40, 40, 55, 55, 62, 62, 67, 67, 72, 72, 84, 84, 89, 89, 92, 92, 100, 100, 101, 101, 114, 114, 154, 154, 272, 272, 342, 342, 393, 393]}, "dispersion_cm-1": {"(ζ, 0, 0)": {"ζ = 0": [0, 0, 0, 58, 63, 67, 74, 75, 77, 78, 82, 83, 86, 86, 89, 93, 96, 102, 108, 109, 124, 128, 134, 162, 251, 270, 297, 349, 410, 413], "ζ = 1/2*": [26, 33, 34, 44, 52, 57, 60, 63, 69, 83, 87, 89, 90, 92, 93, 98, 100, 101, 103, 108, 111, 134, 137, 170, 251, 270, 297, 345, 396, 413], "ζ = 1": [18, 21, 27, 57, 59, 62, 73, 74, 75, 77, 78, 87, 90, 91, 91, 92, 94, 98, 107, 107, 112, 124, 135, 167, 252, 270, 298, 365, 396, 422]}, "(0, ζ, 0)": {"ζ = 0": [0, 0, 0, 58, 63, 67, 73, 75, 77, 78, 82, 85, 86, 86, 86, 89, 93, 96, 107, 108, 128, 134, 138, 162, 251, 270, 297, 352, 397, 413], "ζ = 1/2*": [13, 15, 42, 43, 60, 67, 69, 77, 77, 78, 79, 85, 87, 88, 89, 90, 93, 97, 106, 108, 125, 128, 135, 165, 251, 270, 298, 358, 396, 417], "ζ = 1": [18, 21, 27, 57, 59, 62, 73, 74, 75, 77, 78, 87, 90, 91, 91, 92, 94, 98, 107, 107, 112, 124, 135, 167, 252, 270, 298, 365, 396, 422]}, "(0, 0, ζ)": {"ζ = 0": [0, 0, 0, 58, 63, 67, 73, 77, 78, 82, 83, 86, 86, 86, 89, 93, 96, 97, 107, 108, 109, 128, 134, 162, 251, 270, 349, 352, 396, 413], "ζ = 1/2*": [32, 39, 52, 57, 62, 64, 65, 71, 73, 73, 83, 84, 86, 91, 91, 96, 98, 100, 102, 104, 110, 114, 152, 156, 269, 273, 341, 344, 380, 405], "ζ = 1": [18, 21, 27, 57, 59, 62, 73, 74, 75, 77, 78, 87, 90, 91, 91, 92, 94, 98, 107, 107, 112, 124, 135, 167, 252, 270, 298, 365, 396, 422]}}, "density_of_states": {"bin_width_cm-1": 25, "percent_of_modes": [2, 10, 18, 26, 16, 2, 5, 0, 0, 0, 7, 1, 1, 4, 2, 3, 3]}, "mean_frequency_cm-1": 134, "mean_frequency_by_element_cm-1": {"Ba": 94, "O": 320, "Br": 82}, "debye_temperature_of_the_mean_frequency_K": 258, "widest_gap_cm-1": 81, "branch_groups": [{"branches": 24, "range_cm-1": [0, 170], "kinetic_energy_percent": {"Br": 50, "Ba": 49}}, {"branches": 2, "range_cm-1": [251, 276], "kinetic_energy_percent": {"O": 97}}, {"branches": 4, "range_cm-1": [297, 422], "kinetic_energy_percent": {"O": 95}}], "zero_point_energy_meV_per_atom": 25.0, "vibrational_free_energy_meV_per_atom": {"50 K": 23, "100 K": 16, "200 K": -12, "298 K": -51, "600 K": -214, "1000 K": -491}, "vibrational_entropy_J_per_K_mol_atoms": {"50 K": 8.4, "100 K": 19.3, "200 K": 33.6, "298 K": 42.8, "600 K": 59.8, "1000 K": 72.4}, "isochoric_heat_capacity_J_per_K_mol_atoms": {"50 K": 12.5, "100 K": 18.5, "200 K": 22.4, "298 K": 23.7, "600 K": 24.6, "1000 K": 24.8}, "isochoric_specific_heat_at_298_K_J_per_g_K": 0.263, "mean_on_site_force_constant_N_per_m": {"Ba": 94, "O": 102, "Br": 35}, "rms_displacement_along_one_axis_at_298_K_Å": {"Ba": 0.132, "O": 0.128, "Br": 0.153}, "rms_displacement_along_one_axis_at_0_K_Å": {"Ba": 0.042, "O": 0.063, "Br": 0.054}, "rms_displacement_by_axis_at_298_K_Å": {"Ba": {"a": 0.147, "b": 0.132, "c": 0.116}, "O": {"a": 0.133, "b": 0.139, "c": 0.11}, "Br": {"a": 0.163, "b": 0.148, "c": 0.146}}}, "ground_state": {"method": "r²SCAN+rVV10", "program": "dft", "energy_above_hull_meV_per_atom": 0, "magnetic_order": "none"}, "notes_on_the_results": {"notes": ["The optical frequencies at Γ are without the shift of the longitudinal modes, which takes none above the highest.", "The zone's boundary is listed only where a wave doubles the cell. The softest mode there has 64% of its kinetic energy on Ba and 33% on Br, and moves the atoms mostly along c."]}, "run_times": {"this_property": ["r²SCAN+rVV10 single point, 11 runs (10 atoms, 4×4×4 k-mesh): 18 to 39 s each on 4 vCPUs (AMD EPYC), summing to 5.2 min.", "r²SCAN+rVV10 single point, 31 runs (20 atoms, 32 k-points): 12 to 19 s each on 16 vCPUs (AMD EPYC), summing to 8.1 min.", "r²SCAN DFPT permittivity and Born charges with their ground state (10 atoms, 32 k-points, further k-points of its own for the field's response): 11 s on 16 vCPUs (AMD EPYC).", "phonopy, phonon spectrum and thermal properties from given force constants (10 atoms): 3 s on 4 vCPUs (AMD EPYC).", "phonopy, phonon density of states from given force constants (10 atoms): 3 s on 4 vCPUs (AMD EPYC).", "phonopy, phonon dispersion from given force constants (10 atoms): 2 s on 4 vCPUs (AMD EPYC).", "Together these used 2.6 vCPU-hours."]}}